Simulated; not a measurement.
{"formula": "Sr2Mn(OH)6", "space_group": "P2_1/c", "property": "relaxed structure and formation energy", "method": {"name": "r²SCAN+U (U = 1.7 eV on Mn)", "program": "dft", "known_error": "On oxides and halides with a U in our tests, it missed measured formation enthalpies by 0.03 eV per atom and volumes by 1% on average. Its competing phases and elements may have used any of our builds. Put on one zero, their energies agreed within 0.13 meV per atom in nine of ten, but about one magnetic run in fifty ended in another state."}, "notes": ["The hull is built from a list of measured and predicted phases of these elements, in the same method. Most of those were relaxed by a learned potential and then loosely by DFT, which in a few left the potential's cell as it was.", "The energies of the metals with a U, and of O₂, F₂ and Cl₂, each have a shift that is fitted to measured formation enthalpies.", "The formation energy leaves out zero-point energy, which matters with so much hydrogen.", "A label such as O1 counts that element's sites, in the structure's order.", "Our list of phases has no other structure of this formula, so none was compared.", "In our tests on oxides of divalent Mn or Ni, the gap in r²SCAN with a U was mostly too narrow, by up to 1.8 eV.", "r²SCAN+U can choose the wrong magnetic order, or give one to a crystal that really has none."], "structure": {"cell": {"a": 5.802, "b": 6.238, "c": 9.996, "beta": 125}, "sites": [["Sr", "4e", 0.2799, 0.0744, 0.747], ["Mn", "2a", 0, 0, 0], ["O", "4e", 0.1428, 0.0354, 0.2546], ["O", "4e", 0.229, 0.711, 0.0532], ["O", "4e", 0.3812, 0.2081, 0.0577], ["H", "4e", 0.2947, 0.5673, 0.8146], ["H", "4e", 0.309, 0.6996, 0.9914], ["H", "4e", 0.287, 0.1856, 0.4713]], "relaxed_in": "r²SCAN+U (U = 1.7 eV on Mn)", "before_relaxation": {"source": "a measured one from the Crystallography Open Database", "space_group": "P2_1/c", "cell": {"a": 5.801, "b": 6.132, "c": 9.901, "beta": 124.72}, "sites": [["Sr", "4e", 0.2829, 0.0745, 0.7518], ["Mn", "2a", 0, 0, 0], ["O", "4e", 0.1381, 0.0353, 0.2533], ["O", "4e", 0.2309, 0.7109, 0.0567], ["O", "4e", 0.3711, 0.2013, 0.0573], ["H", "4e", 0.272, 0.551, 0.804], ["H", "4e", 0.283, 0.692, 0.996], ["H", "4e", 0.288, 0.206, 0.483]]}}, "values": {"formation_energy_eV_per_atom": -1.86, "energy_above_hull_meV_per_atom": 0, "band_gap_eV": 2.87, "gap_is_direct": false, "least_direct_gap_eV": 2.89, "density_g_per_cm3": 3.72, "volume_Å3_per_atom": 9.88, "magnetic_order": "antiferromagnetic", "kind_of_order_is_decided_in_this_method": true, "net_moment_μB_per_formula_unit": 0.0, "dimensions_of_bonding": 3, "is_polar": false, "nearest_neighbours_Å": {"O–H": 0.97, "Mn–O": 2.12, "Sr–O": 2.52}, "neighbours": {"Sr": "8 O at 2.52 to 2.93 Å [1 more O at 3.43 Å]", "Mn": "6 O (2 at 2.12, 2 at 2.19 and 2 at 2.33 Å) [MnO₆ octahedron, uneven bonds]", "O1": "1 H at 0.97 Å, 1 Mn at 2.19 Å and 2 Sr at 2.54 and 2.58 Å", "O2 and O3": "1 H at 0.97 Å, 1 Mn at 2.12 to 2.33 Å and 3 Sr at 2.52 to 2.93 Å", "H1, H2 and H3": "1 O at 0.97 Å, facing 1 O at 2.05 to 2.19 Å (O–H···O 152 to 179°)"}, "shortest_distances_of_other_pairs_Å": {"Sr–Mn": 3.34}, "lowest_mixture_of_other_formulas": [{"formula": "Sr(OH)2", "space_group": "Pnma", "share_of_atoms": 0.667, "formation_energy_eV_per_atom": -2.032, "structure_is_from": "the Materials Project"}, {"formula": "Mn(OH)2", "space_group": "P-3m1", "share_of_atoms": 0.333, "formation_energy_eV_per_atom": -1.47, "structure_is_from": "the Materials Project"}], "energy_above_that_mixture_meV_per_atom": -15}, "measured": ["Measured at 298 K: a = 5.801 Å, b = 6.132 Å, c = 9.901 Å and β = 124.72° (Chance et al., Inorganic Chemistry, 2013; COD 4336397). The relaxed volume is 2.4% larger. In the measured cell, the relaxed fractional coordinates put every atom but H within 0.07 Å of its measured place, and every H within 0.19 Å. A measured place of H is often rough, above all where it was found with X-rays, which hardly see H and put it too near the atom that it is bonded to.", "Measured: volume 9.65 Å³/atom (298 K, diffraction)."], "notes_on_the_results": {"notes": ["DFT reaches this structure both by itself and after a learned potential has taken the relaxation's first steps. No distortion of lower symmetry was looked for, except any that an order of spins or orbitals brings, so the crystal may be unstable against one.", "Through its 8 O, Sr shares a face with 1 Mn, edges with 4 Sr and 2 Mn, and corners with 6 Sr and 1 Mn. Through its 6 O, Mn shares faces with 2 Sr, edges with 4 Sr, and corners with 2 Sr.", "The formation energy is relative to fcc Sr (ferromagnetic in r²SCAN, unlike the real metal; the moments lower that metal by about 8 meV per Sr atom), Mn's fitted energy, O₂'s fitted energy and H₂ molecules.", "The relaxed crystal is itself among the listed phases, and the Materials Project or the COD lists a sample in its space group.", "Occupations of the d shells' natural orbitals, out of 1 for each spin, with U = 1.7 eV on Mn: Mn, majority 1.00 × 3, 0.99 × 2 and minority 0.11, 0.08, 0.03, 0.02 × 2.", "The band gap is indirect, from the zone-boundary point k = (0, 0, 0.5) to Γ. The least direct gap lies at Γ. Here k is in the reciprocal axes of the conventional cell."]}, "run_times": {"relaxation_and_ground_state": ["The learned potential PET-OMat, first guess at the structure, which DFT may not use (30 atoms): 15 s on 4 vCPUs (AMD EPYC).", "r²SCAN+U single point, 4 runs (30 atoms, spin-polarised): from 18 s (36 k-points) to 47 s (140 k-points) on 4 vCPUs, summing to 2.0 min.", "r²SCAN+U single point, 11 runs (spin-polarised, light settings): from 7 s (30 atoms, 36 k-points) to 19 s (60 atoms, 18 k-points) on 16 vCPUs (AMD EPYC), summing to 2.1 min.", "r²SCAN+U relaxation, 2 runs (30 atoms, spin-polarised, 8 steps): 30 s (24 k-points) and 38 s (36 k-points) on 4 vCPUs.", "r²SCAN+U single point with band energies (30 atoms, 140 k-points, bands at 146 k-points, spin-polarised): 4 s on one H100 GPU.", "r²SCAN+U single point with band energies (30 atoms, 140 k-points, bands at 14 k-points, spin-polarised): 57 s on 4 vCPUs (Intel Xeon 6975P-C).", "Together these used 52 vCPU-minutes and 4 s of an H100."]}}